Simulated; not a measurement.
{"formula": "KMgInP2", "space_group": "C2/m", "property": "relaxed structure and formation energy", "method": {"name": "r²SCAN+rVV10", "program": "dft"}, "notes": ["A learned potential took the relaxation's first steps, and DFT finished it. No distortion of lower symmetry was looked for, except any that an order of spins or orbitals brings, so the crystal may be unstable against one.", "The hull is built from a list of measured and predicted phases of these elements, in the same method. Most of those were relaxed by a learned potential and then loosely by DFT, which in a few left the potential's cell as it was.", "A label such as P1 counts that element's sites, in the structure's order.", "The formation energy is relative to bcc K, hcp Mg, fcc In and black P (measured enthalpies usually start from red P or else from white P, which lies higher).", "Our list of phases has no other structure of this formula, so none was compared.", "The gap in r²SCAN+rVV10 is typically 20 to 30% too narrow, by our tests."], "values": {"formation_energy_eV_per_atom": -0.593, "energy_above_hull_meV_per_atom": 37, "cohesive_energy_eV_per_atom": 3.09, "band_gap_eV": 1.44, "gap_is_direct": false, "least_direct_gap_eV": 1.46, "density_g_per_cm3": 2.94, "volume_Å3_per_atom": 27.14, "magnetic_order": "none", "dimensions_of_bonding": 3, "is_polar": false, "nearest_neighbours_Å": {"Mg–P": 2.54, "In–P": 2.55, "K–P": 3.21}, "neighbours": {"K": "6 P at 3.21 to 3.86 Å and 3 Mg (2 at 3.80 and 1 at 3.85 Å) [distorted KP₆ trigonal prism; 1 more P at 4.50 Å]", "Mg": "4 P (2 at 2.54 and 2 at 2.56 Å) and 2 In at 3.12 Å [MgP₄ tetrahedron, angles 102 to 116°]", "In": "4 P (1 at 2.55, 2 at 2.57 and 1 at 2.81 Å) and 2 Mg at 3.12 Å [InP₄, with angles of 94, 103, 112 and 120°]", "P1": "1 Mg at 2.56 Å, 2 In at 2.57 Å and 4 K (1 at 3.21, 2 at 3.65 and 1 at 3.86 Å)", "P2": "3 Mg (2 at 2.54 and 1 at 2.56 Å), 2 In at 2.55 and 2.81 Å and 2 K at 3.43 Å"}, "shortest_distances_of_other_pairs_Å": {"Mg–Mg": 3.21, "In–In": 3.67, "K–In": 3.95}, "lowest_mixture_of_other_formulas": [{"formula": "KMgP", "space_group": "P4/nmm", "share_of_atoms": 0.6, "formation_energy_eV_per_atom": -0.816, "structure_is_from": "the Materials Project"}, {"formula": "InP", "space_group": "F-43m", "share_of_atoms": 0.4, "formation_energy_eV_per_atom": -0.353, "structure_is_from": "the Materials Project"}], "energy_above_that_mixture_meV_per_atom": 37}, "structure": {"cell": {"a": 13.604, "b": 4.264, "c": 9.459, "beta": 98.44}, "sites": [["K", "4i", 0.1553, 0, 0.1572], ["Mg", "4i", 0.1824, 0, 0.5686], ["In", "4i", 0.45, 0, 0.309], ["P", "4i", 0.1246, 0, 0.8143], ["P", "4i", 0.3707, 0, 0.5667]], "relaxed_in": "r²SCAN+rVV10", "before_relaxation": {"source": "a calculated one from the Alexandria database", "space_group": "C2/m", "cell": {"a": 13.799, "b": 4.302, "c": 9.552, "beta": 98.62}, "sites": [["K", "4i", 0.1557, 0, 0.1568], ["Mg", "4i", 0.1826, 0, 0.5691], ["In", "4i", 0.4503, 0, 0.31], ["P", "4i", 0.1247, 0, 0.8134], ["P", "4i", 0.3703, 0, 0.5665]]}}, "notes_on_the_results": {"notes": ["Through its 4 P, Mg shares edges with 2 Mg and 2 In, and corners with 2 Mg (Mg–P–Mg 114°) and 4 In. Through its 4 P, In shares edges with 2 Mg and 1 In, and corners with 4 Mg and 2 In (In–P–In 112°). That count leaves out K.", "No moments survive from a start with parallel spins.", "The band gap is indirect, from the zone-boundary point k = (0, 0, 0.5) to Γ. The least direct gap lies at Γ. Here k is in the reciprocal axes of the conventional cell."], "on_the_method": {"known_error": "On compounds with a large volume per atom in our tests, it missed measured formation enthalpies by 0.06 eV per atom and volumes by 1.7% on average. Its competing phases and elements may have used any of our builds. Put on one zero, their energies agreed within 0.13 meV per atom in nine of ten, but about one magnetic run in fifty ended in another state."}}, "run_times": {"relaxation_and_ground_state": ["The learned potential PET-MAD, first guess at the structure, which DFT may not use (10 atoms): 18 s on 4 vCPUs (Intel Xeon).", "r²SCAN+rVV10 single point (10 atoms, 48 k-points, spin-polarised): 23 s on 4 vCPUs (Intel Xeon).", "r²SCAN+rVV10 single point (10 atoms, 144 k-points): 9 s on 16 vCPUs (Intel Xeon).", "r²SCAN+rVV10 relaxation (10 atoms, 48 k-points, 5 steps): 12 s on 16 vCPUs (Intel Xeon).", "r²SCAN+rVV10 single point with band energies (10 atoms, 48 k-points, bands at 86 k-points): 10 s on 16 vCPUs (Intel Xeon).", "r²SCAN+rVV10 single point with band energies (10 atoms, 48 k-points, bands at 31 k-points): 13 s on 4 vCPUs (Intel Xeon).", "Together these used 12 vCPU-minutes."]}}